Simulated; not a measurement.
{"formula": "BaGaSnH", "space_group": "P3m1", "property": "point defect", "of": {"defect": "interstitial Ba"}, "method": {"name": "r²SCAN supercell at one k-point, searched from several starting structures in PBEsol, corrected for its size, and set against HSE06's band edges", "program": "VASP 6.6.1, with our DFT code for the band edges and the permittivity, and pydefect 0.10.1 for the correction"}, "notes": ["Charges from +2 to −2 were calculated, in a supercell of 48 atoms whose images lie 10.6 Å apart. There, at one mean-value k-point, away from Γ, VASP relaxed 13 defect structures with PBEsol, and then, with r²SCAN, the best at each charge that the defect held. A relaxation stops, often at its first step in the second functional, once it is predicted to gain under 4 meV more in the first or 8 meV in the second, and that gain is counted. One that runs out of steps may have up to 50 meV left. The size correction (after Kumagai and Oba) uses a static permittivity of 16 to 22 by axis. Across a direct gap of only 0.55 eV that permittivity may be too large, and so the correction too small.", "Only its likeliest places were calculated, so a lower one may have been missed. Only the nearest neighbours are listed, so longer bonds may be left out.", "The remaining notes are on the crystal's structure and ground state.", "With spin–orbit coupling a gap in r²SCAN is usually too narrow, so it needn't be nearer the real one than the gap without."], "caution": "Some of these results are doubtful; see the notes after them.", "values": {"host_band_gap_eV": 0.82, "stable_charges": [2, 1, 0], "further_charges_may_be_stable": true, "transition_levels": [{"charges": "+2/+1", "above_valence_band_eV": 0.8, "below_conduction_band_eV": 0.02}, {"charges": "+1/0", "above_valence_band_eV": null, "below_conduction_band_eV": null}], "formation_energy_with_fermi_level_at_valence_band_top_eV": {"+2": 4.27, "+1": 5.07, "0": null}, "formation_energy_with_fermi_level_in_mid_gap_eV": 5.09, "growth_for_these_energies": {"chemical_potentials_from_elements_at_0_K_eV": {"Ba": -1.23}, "in_equilibrium_with": ["solid BaGa₄ from the Materials Project", "solid BaSn from the Materials Project", "solid BaGaSn (structure by analogy)"]}, "opposite_growth": {"chemical_potentials_from_elements_at_0_K_eV": {"Ba": -1.36}, "in_equilibrium_with": ["solid BaSn₂ from the Materials Project", "solid BaGa₄ from the Materials Project", "solid BaGaSn (structure by analogy)"], "adds_to_formation_energy_eV": 0.12}, "unpaired_electrons": {"+2": 0, "+1": 1}}, "structure": {"cell": {"a": 4.561, "c": 5.387}, "sites": [["Ba", "1a", 0, 0, 0], ["Ga", "1b", "1/3", "2/3", 0.4172], ["Sn", "1c", "2/3", "1/3", 0.5419], ["H", "1b", "1/3", "2/3", 0.0985]], "relaxed_in": "r²SCAN", "starting_structure": "a calculated one from the Materials Project"}, "ground_state": {"method": "r²SCAN", "program": "our DFT code", "energy_above_hull_meV_per_atom": 0, "magnetic_order": "none"}, "notes_on_the_results": {"notes": ["Aligned by the mean electrostatic potential, HSE06's valence-band top lies 0.12 eV below r²SCAN's, and its conduction-band bottom 0.20 eV above r²SCAN's, whose gap is 0.50 eV with the supercell's settings. These values leave out spin–orbit coupling, which narrows the ground state's gap by 0.13 eV. Unless it is said below, a deep level stays put while those edges move, so its depth changes by that edge's shift.", "The level (+1/0) isn't given: a further electron may well be held like the one before it, but this method can't show how deeply. It isn't known whether the defect can turn negative.", "At a charge of +2, it has 1 H at 2.21 Å, and one H atom has moved 1.3 Å away from it. At a charge of +1, with one unpaired electron and 47% of the atoms' spin on two Ba, it has 3 H at 2.46 to 2.54 Å and 2 Sn at 3.18 to 3.28 Å, and one Sn atom has moved 0.8 Å away from it.", "By these energies the crystal can't form from H₂ at 1000 K and 1 bar (−0.71 eV for H), so the growth that needs the least of that gas is taken, whether or not it is the best. From its element at 0 K, whatever else that would form, it costs 1.23 eV less.", "These further numbers aren't settled. By r²SCAN's own states, at +2, +1, 0, −1 and −2, (+1/0) lies 0.08 eV inside the conduction band. A carrier in a wide orbital is counted from its band edge there, and moves with it from r²SCAN to HSE06. The energy of so spread an electron depends on the cell. At its one k-point, the perfect crystal's lowest empty level lies 0.59 eV above the conduction-band bottom.", "These numbers aren't settled, and are only for information. With the Fermi level at the valence-band top, the formation energy came out at 5.88 eV or less at a charge of 0. A bound isn't a run's energy, but that of the next charge with a weakly bound carrier added.", "With the Fermi level at the valence-band top, the formation energy is 7.32 eV at a charge of −1 and 8.58 eV at −2. By these runs those charges are never stable, and in a larger cell the defect may not keep them.", "The remaining notes are on the crystal's structure and ground state.", "At its size, the gap in r²SCAN is typically 20 to 40% too narrow, by our tests, and can be under half the real one."], "on_the_method": {"known_error": "This sort of defect wasn't checked systematically, but donors' levels deeper than 0.1 eV were 0.4 eV from measured ones on average, and anion vacancies' 0.6 eV; formation energies were 0.5 eV off for Schottky and Frenkel pairs, nearly all in halides, and a like calculation of neutral oxygen vacancies was 0.8 eV off."}}, "run_times": {"this_property": ["Our DFT code, r²SCAN single point (4 atoms, 5×5×5 k-mesh): 6 s on 4 vCPUs (Intel Xeon).", "Our DFT code, HSE06 single point (4 atoms, 144 k-points): 18 s on 16 vCPUs (Intel Xeon).", "Our DFT code, r²SCAN single point with band energies (4 atoms, 243 k-points, bands at 4 k-points): 8 s on 4 vCPUs (Intel Xeon).", "Our DFT code, r²SCAN DFPT Γ-point phonons, permittivity and Born charges with their ground state (4 atoms, 448 k-points, 1,183-point k-mesh for the density and further k-points of its own for the field's response): 34 s on 16 vCPUs (AMD EPYC).", "pydefect, finite-size charge corrections, 14 runs: 2 to 4 s each on 4 vCPUs, summing to 33 s.", "Its runs, timed or not, include those on the perfect crystal, and any on an element, but not those behind its hull of competing phases."]}}